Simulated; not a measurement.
{"film": "amorphous InGaZnO₄ of low density (5.24 g/cm³)", "defect": "an oxygen vacancy", "method": "Plane-wave PAW DFT in VASP 6.6.1, with the potentials In_d, Ga_d_GW, Zn, O and H, at 450 eV, in a periodic amorphous cell of about 72 metal atoms, made self-consistent at the one k-point (¼, ¼, ¼). Each run begins with a rough one in PBEsol, which in a charged cell gives a BRMIX warning, as it starts from neutral atoms. Every run is a single point at a structure that r²SCAN relaxed in our DFT code, in a cell that a learned potential had quenched. A defect's structure is a minimum from a search about one site. It needn't be the lowest there, nor its charge the stable one. The cell has one defect for about 100 O, and a uniform background cancels any charge. Its O are matched to the perfect film's by the least movement, which also names any vacant site, and a distance from the defect is from the nearest of that site and its H. The O K edge is the absorption of X-rays by one O's 1s electron, in the dipole approximation, as the mean of three polarisations. The cell is made self-consistent, without spin, with a whole 1s electron or half of one taken from that O and from the cell, in the meta-GGA r²SCAN or LAK. With that density held, the empty levels are found at four special k-points. A line's energy is its level, plus the cost in total energy of the whole hole in the same functional, plus one constant for each method, which puts crystalline ZnO's highest peak at 537.6 eV, the median of seven published spectra, which span 1.1 eV. Lines are Gaussians, 1 eV wide at half height, and there are no vibrations or excitations of a second electron. Everything is for 528 to 548 eV. The edge is where the cross-section first reaches 0.25 Mb, the mean energy is weighted by it, and a peak is a maximum that stands out by 3% of the highest. An initial-state shift is the depth of r²SCAN's 1s level with no hole, less the mean in the perfect cell. For that, the levels of the half of the atoms that lie furthest from the defect are aligned with the perfect cell's. The O is the hydroxyl's, or at a vacancy the one within 4 Å whose level the vacancy changes most, up or down. It's compared with the O at the same site of the perfect film. A film's spectrum would be the mean over all its O. In, Ga and Zn count as bonded to O within 2.65, 2.35 and 2.5 Å, and to H within 2.45, 2.2 and 2.25, and H to O within 1.3.", "film's_making": "The film is modelled by 8 cubic, periodic and stoichiometric cells of 168 atoms, with no surface and no hydrogen of their own. A learned potential cooled each from a melt, at 10 K/ps from 1,900 to 700 K, in a swollen box that it then released, which left it less dense, with wider voids. r²SCAN relaxed the cells to zero pressure, though a cube keeps a shear stress of about 1 GPa, and aged them: it put a vacancy (neutral, and +2) or a proton at each O, or a hydride beside each metal atom, relaxed, undid that and relaxed again, and kept any form that was over 0.04 eV lower with no O–O or metal–metal bond. A wider search can still find lower ones. A sputtered or ALD film isn't made so, and its structure may differ.", "known_errors": "At three sites in r²SCAN with a whole hole, a 3×3×3 mesh in place of the four k-points changed the cross-section by 1% on average, and moved the edge and peaks by at most 0.1 eV, though a faint peak can come or go. No larger cell was tried, and no second code has repeated a spectrum.", "lab_check": "Six measured peaks of crystalline β-Ga₂O₃, In₂O₃ and Mg(OH)₂ were compared with our nearest ones. On the scale that we had fixed beforehand, from the highest peaks of ZnO and MgO, r²SCAN's with a whole hole were 1.0 eV off on average, or 30% of the peaks' spacing, which misses our bar of 15%. That matched different peaks of MgO, so after seeing the spectra we set the scale here on ZnO alone. On it the miss is 0.5 eV (15%) with a whole hole in either functional, which is no fresh test. Half a hole does as well on the oxides, but gives no separate first peak in the hydroxide. The heights weren't checked, and we found no measured spectrum of a film like these or of a defect.", "series": "O K edges: oxygen vacancies in amorphous InGaZnO₄ of low density (5.24 g/cm³)", "cell": {"name": "cell 4, site 124", "atoms_with_no_defect": "In24 Ga24 Zn24 O96", "side_Å": 13.5, "film's_density_g/cm³": 5.24}, "charge": "0", "metals_about_the_vacant_site_in_the_perfect_film": "In2Zn2", "atoms_within_4_Å_of_the_defect_or_described_below,_by_their_numbers_in_this_cell,_xyz_in_Å": "the vacant site: 0.00 0.00 0.00; In 1: 0.97 -0.69 0.84; Zn 51: 0.49 2.09 0.79; In 0: -2.10 0.00 1.03; O 77: -1.28 1.96 1.63; O 132: -0.53 -1.17 2.58; O 166: 0.73 -2.81 0.71; O 131: -2.16 -2.14 0.64; O 97: 2.15 2.32 -0.32; Zn 52: 0.24 -1.38 -3.03; O 157: -3.29 0.42 -0.65; O 78: 3.03 -0.68 1.36; Ga 40: -0.81 -2.83 1.70; O 136: 1.34 0.13 -3.15; O 162: -1.71 -1.28 -2.78; In 2: 2.73 1.31 -2.06; Ga 24: -2.77 0.16 -2.39; O 134: 1.87 2.21 2.31; O 83: 2.90 -1.93 -1.40; O 161: -0.06 3.96 0.08; In 6: 3.54 1.40 1.13", "O": "atom 78", "is": "the most changed O within 4 Å", "neighbours_(and_how_many_O_each_metal_has)": "Ga at 1.89 Å (4 O), In at 2.12 Å (3 O), In at 2.15 Å (5 O)", "from_the_defect_Å": 3.39, "in_the_perfect_film": "Ga at 1.93 Å (4 O), In at 2.10 Å (5 O), Zn at 2.23 Å (4 O), In at 2.28 Å (5 O)", "moved_from_there_Å": 0.46, "initial-state_shift_in_r²SCAN_eV": 0.11, "of_which_the_change_from_the_perfect_film_eV": -0.39, "absorption_in_the_perfect_film": {"cross-section_in_Mb_at_every_0.5_eV_from_528_eV": {"r²SCAN, whole hole": "0.00 0.00 0.00 0.00 0.00 0.02 0.08 0.16 0.32 0.70 1.14 1.19 0.96 0.77 0.65 0.62 0.66 0.70 0.73 0.75 0.69 0.56 0.51 0.55 0.57 0.51 0.48 0.52 0.53 0.52 0.52 0.51 0.46 0.38 0.32 0.30 0.31 0.32 0.33 0.33 0.32", "r²SCAN, half a hole": "0.00 0.00 0.00 0.00 0.01 0.04 0.10 0.18 0.33 0.65 1.08 1.24 1.07 0.88 0.78 0.73 0.71 0.73 0.84 0.96 0.86 0.70 0.69 0.72 0.66 0.59 0.61 0.68 0.67 0.68 0.70 0.65 0.55 0.44 0.37 0.36 0.36 0.37 0.37 0.36 0.38", "LAK, whole hole": "0.00 0.00 0.00 0.00 0.00 0.03 0.08 0.16 0.39 0.83 1.19 1.13 0.86 0.67 0.61 0.61 0.63 0.66 0.70 0.72 0.66 0.53 0.49 0.53 0.53 0.48 0.47 0.50 0.52 0.52 0.54 0.51 0.43 0.36 0.31 0.30 0.31 0.32 0.33 0.32 0.32"}, "peaks_in_eV_(and_Mb)": {"r²SCAN, whole hole": "533.3 (1.23), 537.4 (0.75), 539.8 (0.57), 541.9 (0.53)", "r²SCAN, half a hole": "533.4 (1.24), 537.5 (0.96), 539.4 (0.72), 542.9 (0.70)", "LAK, whole hole": "533.1 (1.22), 537.5 (0.72), 539.8 (0.54), 543.0 (0.54)"}, "edge_eV": {"r²SCAN, whole hole": 531.84, "r²SCAN, half a hole": 531.79, "LAK, whole hole": 531.75}, "mean_energy_eV": {"r²SCAN, whole hole": 538.41, "r²SCAN, half a hole": 538.65, "LAK, whole hole": 538.37}}, "absorption_with_the_defect": {"cross-section_in_Mb_at_every_0.5_eV_from_528_eV": {"r²SCAN, whole hole": "0.00 0.00 0.00 0.00 0.00 0.04 0.16 0.36 0.53 0.67 0.79 0.76 0.69 0.65 0.73 0.90 1.00 1.03 0.97 0.80 0.61 0.52 0.47 0.43 0.39 0.35 0.36 0.39 0.43 0.44 0.39 0.34 0.32 0.31 0.29 0.30 0.32 0.33 0.34 0.35 0.36", "r²SCAN, half a hole": "0.00 0.00 0.00 0.00 0.03 0.12 0.28 0.42 0.51 0.67 0.76 0.76 0.71 0.68 0.76 0.90 1.09 1.24 1.26 1.06 0.84 0.70 0.64 0.60 0.51 0.47 0.48 0.53 0.58 0.54 0.45 0.39 0.37 0.34 0.33 0.35 0.36 0.36 0.37 0.38 0.39", "LAK, whole hole": "0.00 0.00 0.00 0.00 0.01 0.05 0.19 0.39 0.55 0.70 0.77 0.69 0.60 0.63 0.79 0.92 0.97 0.97 0.91 0.73 0.57 0.50 0.45 0.41 0.38 0.36 0.38 0.39 0.43 0.43 0.37 0.32 0.30 0.29 0.28 0.30 0.32 0.32 0.33 0.34 0.36"}, "peaks_in_eV_(and_Mb)": {"r²SCAN, whole hole": "533.1 (0.80), 536.4 (1.03), 542.3 (0.45)", "r²SCAN, half a hole": "533.2 (0.77), 536.8 (1.28), 542.0 (0.58)", "LAK, whole hole": "532.9 (0.78), 536.2 (0.97), 542.2 (0.44)"}, "edge_eV": {"r²SCAN, whole hole": 531.23, "r²SCAN, half a hole": 530.92, "LAK, whole hole": 531.16}, "mean_energy_eV": {"r²SCAN, whole hole": 538.14, "r²SCAN, half a hole": 538.26, "LAK, whole hole": 538.1}}, "change_from_the_perfect_film_eV": {"edge": {"r²SCAN, whole hole": -0.61, "r²SCAN, half a hole": -0.86, "LAK, whole hole": -0.59}, "mean energy": {"r²SCAN, whole hole": -0.27, "r²SCAN, half a hole": -0.39, "LAK, whole hole": -0.27}}, "run_times": ["r²SCAN ground state, with core levels and field gradients, in VASP, 2 runs (167 to 168 atoms): 655 to 915 s each on 16 vCPUs (AMD EPYC, Intel Xeon).", "r²SCAN single point with a core hole, and its absorption at that density, in VASP, 2 runs (167 to 168 atoms): 1,669 to 2,310 s each on 16 vCPUs (AMD EPYC, Intel Xeon).", "r²SCAN single point with half a core hole, and its absorption at that density, in VASP, 2 runs (167 to 168 atoms): 2,241 to 2,872 s each on 16 vCPUs (AMD EPYC).", "LAK single point with a core hole, and its absorption at that density, in VASP, 2 runs (167 to 168 atoms): 1,737 to 2,044 s each on 16 vCPUs (Intel Xeon).", "LAK ground state, with core levels and field gradients, in VASP, 2 runs (167 to 168 atoms): 850 to 953 s each on 16 vCPUs (AMD EPYC)."]}